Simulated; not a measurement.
{"material": "amorphous LaAlO₃", "defect": "Zn in place of Al", "method": "These results are calculated by density functional theory, in the hybrid HSE06 unless a key names another functional. The film is modelled by 6 periodic cells, with no surface, which were chosen from 8 for a low energy and a wide gap. First the learned potential PET-MAD-S 1.6 quenched them from the melt at about 60 K/ps, with springs to keep hot anions from pairing. r²SCAN then aged each by keeping whichever of over 100 local disturbances lowered it, and r²SCAN+rVV10 relaxed it to zero stress. Plain r²SCAN then relaxed its atoms once more. Each site is a random Al atom of a cell. The film only relaxes about the defect, and isn't melted or annealed with it, so an impurity that was there during growth may be bonded otherwise. Our plane-wave PAW DFT code relaxed each charge at fixed volume and spin, first in r²SCAN (500 eV) from distorted starts and from the neighbouring charges' structures, and then in HSE06 (450 eV) from the best of those, at the k-point (¼, ¼, ¼), with Γ too for the band edges. Spin–orbit coupling and zero-point motion are left out. Charged cells have Kumagai and Oba's correction, and vertical levels that of Gake et al., both in our own code, with the film's dielectric constants from perturbation theory in r²SCAN, at Γ in one to three of its cells.", "known_error": "In our tests, mostly on vacancies, H and main-group guests in oxides and nitrides, a site's thermodynamic level in HSE06 moved by 0.05 eV in VASP at the same structures (root mean square), by 0.2 in a cell four times as large, and by 0.2 with 60% more starts, which moved a mean of six sites by 0.1. Most hardly moved, and a few by 1 eV or more. Those starts moved HSE06's vertical levels by 0.4 eV, and formation energies in both HSE06 and r²SCAN by 0.2, apart from two sites in Si₃N₄. Where we compared them, HSE06's gaps of such cells lay from about 1.5 eV under measured ones (SiO₂ and AlN) to about 1 over (Nb₂O₅), so whether a level near an edge is in a real film's gap isn't settled.", "check_against_measurements": "In HSE06, eleven vertical levels in amorphous oxides were 0.9 eV from measured absorption, photoemission and detrapping energies (root mean square), which misses our bar of 0.6, though an absorption also has the attraction that these leave out. The error in a change was 1.2 eV, against 2.1 for predicting none. HSE06's thermodynamic levels in two silicate glasses failed against redox potentials in melts: under 80% of pairs were in order, and changes were worse than predicting none. A melt compensates each charge and these cells don't, and the errors follow the defect's charge, by about 1 eV for each unit.", "definitions": "A level is the Fermi level at which two relaxed charges are equal in energy, whatever barrier lies between them. A vertical level keeps the atoms of its first charge, and has no attraction between electron and hole. Each method's edges are its own highest filled and lowest empty levels of the same cell with nothing added. They can be tail states, and they and the film's own traps can lie on the miscoordinated atoms that a fast quench leaves. U is the level at which a charge gains an electron less that at which it loses one. It is given only at sites where every carrier is on or beside the defect, and the spin on the Zn changes in both steps with no bond between anions made or broken, so its mean needn't be the difference of the mean levels. A carrier counts as spread if under about half of it lies in a sphere of 15 atoms' volume. So small a cell can't hold a shallow, hydrogen-like state. A state with no unpaired electron is spin-restricted. Each method has its own state of each charge, which is the lowest that it found, except that one with a spread carrier has to be 0.7 eV lower to count, and one with a carrier trapped elsewhere 0.5 eV. Charges that weren't tried can be lower, as the film itself can trap further carriers. A bond is any contact within 0.45 Å of the covalent radii's sum that no third atom bridges at over 80°. Formation energies have the Fermi level at the method's own valence edge, and exchange atoms with hcp Zn and fcc Al. They leave out what the glass itself gained, where undoing the defect shows a gain. If the Zn held all the change, its formal valence would be the charge plus 3. An atom's spin or share is that in its Voronoi cell.", "charges_tried": ["0", "−1"], "site": "5 of 6", "place_angstrom": [6.08, 7.78, 10.46], "bonds_of_the_Al_that_was_there_in_r2scan": "O at 1.75, O at 1.78, O at 1.87, O at 1.91, O at 2.00 Å", "the_host_cells_atoms_by_number_of_bonds_in_r2scan": {"Al": {"4": 17, "5": 4}, "La": {"5": 2, "6": 3, "7": 13, "8": 3}, "O": {"3": 23, "4": 38, "5": 2}}, "structure_before_relaxing_made_from_the_r2scan_host": {"lattice_angstrom": [[12.096, -0.073, 0.108], [-0.079, 11.02, -0.047], [0.104, -0.046, 11.244]], "positions_angstrom": {"Al1": [0.77, 8.32, 5.55], "Al2": [2.89, 8.77, 4.11], "Al3": [4.6, 5.72, 1.09], "Al4": [5.71, 1.34, 2.55], "Al5": [9.34, 0.6, 2.74], "Al6": [5.94, 9.63, 8.11], "Al7": [11.64, 0.06, 6.78], "Al8": [9.26, 5.46, 4.61], "Al9": [7.1, 4.08, 8.03], "Al10": [11.42, 5.72, 6.35], "Al11": [1.93, 6.3, 7.54], "Al12": [5.08, 6.49, 6.6], "Al13": [11.59, 6.5, 3.32], "Al14": [3.02, 8.82, 7.15], "Al15": [7.51, 5.33, 10.33], "Al16": [8.92, 10.6, 7.87], "Al17": [7.37, 9.77, 1.69], "Al18": [12.08, 1.27, 9.54], "Al19": [9.85, -0.16, 10.96], "Al20": [2.77, 9.16, 10.23], "La21": [2.31, 1.0, 4.18], "La22": [10.64, 4.57, 9.66], "La23": [2.7, 2.01, 0.45], "La24": [9.86, 9.1, 4.39], "La25": [9.48, 7.28, 0.85], "La26": [8.74, 2.22, 5.39], "La27": [1.43, 6.04, 11.43], "La28": [11.6, 3.18, 2.11], "La29": [7.63, 3.83, 2.19], "La30": [2.76, 5.39, 3.71], "La31": [8.23, 7.25, 7.61], "La32": [3.66, 0.78, 8.26], "La33": [4.22, 4.38, 9.4], "La34": [6.47, 6.92, 3.92], "La35": [6.75, 1.45, 10.27], "La36": [4.19, 9.48, 1.5], "La37": [0.3, 10.07, 1.31], "La38": [5.9, 10.49, 5.09], "La39": [1.32, 3.11, 7.17], "La40": [5.02, 3.24, 5.57], "La41": [11.62, 8.39, 9.1], "O42": [11.49, 2.68, 8.63], "O43": [7.3, 10.29, 7.16], "O44": [4.6, 9.65, 7.0], "O45": [2.32, 9.49, 5.63], "O46": [11.35, 8.01, 2.48], "O47": [9.45, 2.34, 2.91], "O48": [8.75, 7.04, 5.16], "O49": [3.62, 3.14, 7.52], "O50": [7.16, 2.69, 7.01], "O51": [4.24, 8.27, 10.6], "O52": [6.11, 10.66, 2.53], "O53": [11.71, 9.58, 5.78], "O54": [2.76, 3.28, 4.66], "O55": [4.47, 2.16, 10.04], "O56": [4.62, 8.75, 3.91], "O57": [11.27, 0.91, 11.1], "O58": [-0.23, -0.1, 8.42], "O59": [3.54, 6.91, 1.84], "O60": [8.41, 5.06, 8.61], "O61": [12.29, 3.92, 11.41], "O62": [4.32, 0.97, 5.65], "O63": [11.53, 6.98, 5.07], "O64": [2.51, 9.65, 8.6], "O65": [7.77, 4.57, 4.43], "O66": [1.98, 5.44, 9.04], "O67": [6.65, 3.78, 9.73], "O68": [1.1, 1.65, 2.17], "O69": [12.77, 1.2, 6.09], "O70": [11.29, 6.51, 10.73], "O71": [5.56, -0.17, 9.3], "O72": [1.31, 8.35, 10.8], "O73": [10.83, -0.25, 2.89], "O74": [5.66, 6.04, -0.34], "O75": [2.19, 9.79, 2.88], "O76": [5.73, 5.24, 2.34], "O77": [1.04, 5.3, 6.37], "O78": [2.63, 10.62, 0.06], "O79": [8.4, 11.07, 4.15], "O80": [8.85, 0.26, 9.56], "O81": [6.43, 9.0, 0.47], "O82": [10.46, 9.27, 11.1], "O83": [8.1, 8.48, 2.64], "O84": [10.34, 4.51, 5.63], "O85": [10.87, 6.28, 7.9], "O86": [10.03, 5.63, 3.01], "O87": [1.72, 1.71, 9.43], "O88": [9.61, 9.0, 7.96], "O89": [6.29, 7.61, 6.07], "O90": [1.84, 7.41, 4.37], "O91": [8.64, 4.79, 0.24], "O92": [3.54, 7.05, 7.26], "O93": [5.81, 5.16, 7.52], "O94": [4.0, 1.18, 2.36], "O95": [3.38, 4.54, 0.5], "O96": [6.25, 8.08, 8.74], "O97": [9.91, 0.51, 6.69], "O98": [7.94, 7.06, 10.34], "O99": [1.18, 7.84, 7.22], "O100": [4.66, 5.67, 5.09], "O101": [8.62, 0.02, 1.17], "O102": [6.44, 2.14, 1.2], "O103": [12.73, 5.33, 2.68], "O104": [6.43, 2.05, 4.0], "Zn105": [6.08, 7.78, 10.46]}}, "gap_in_hse06_ev": 5.19, "gap_in_r2scan_ev": 4.09, "levels": [{"charges": "0/−1", "above_valence_edge_in_hse06_ev": 1.16, "below_conduction_edge_in_hse06_ev": 4.03, "above_valence_edge_in_r2scan_ev": 0.43, "notes_on_hse06": ["Here the spin changes on the atoms beside the Zn, and hardly on the Zn itself."]}], "vertical_levels": [{"from_charge": "0", "to_charge": "−1", "above_valence_edge_in_hse06_ev": 3.15, "below_conduction_edge_in_hse06_ev": 2.05}], "gained_by_the_glass_itself_in_r2scan_ev": 0.11, "states_in_hse06": [{"charge": "0", "unpaired_electrons": 1, "carriers": "on or beside the defect", "lowest_of_the_charges_tried_at_fermi_levels": "below 1.16 eV", "formation_energy_in_r2scan_ev": 5.89, "bonds_of_the_added_Zn": "O at 1.87, O at 1.94, O at 2.05, O at 2.05 Å", "atoms_with_most_spin": [{"atom": "O81", "spin": 0.64, "from_the_added_atom_angstrom": 2.1, "bonds": "Al at 1.88, Zn at 2.05, La at 2.70 Å"}, {"atom": "O83", "spin": 0.35, "from_the_added_atom_angstrom": 3.9, "bonds": "Al at 1.81, La at 2.49, La at 2.52, La at 2.93 Å"}], "other_minima": [{"uncorrected_energy_over_this_in_hse06_ev": 0.53, "unpaired_electrons": 1, "carriers": "some trapped elsewhere in the film"}], "unpaired_electrons_tried_in_either_method": [1], "starts": {"HSE06": 3, "r²SCAN": 11}, "largest_force_ev_per_angstrom": 0.031, "relaxed_positions_of_atoms_that_moved_over_0.15_angstrom": {"Al2": [2.93, 8.88, 4.23], "Al3": [4.66, 5.6, 1.28], "Al4": [5.54, 1.32, 2.41], "Al9": [7.11, 3.95, 7.93], "Al15": [7.42, 5.12, 10.66], "Al17": [7.53, 9.89, 1.96], "Al20": [2.6, 9.21, 10.28], "La22": [10.42, 4.6, 9.56], "La23": [2.54, 2.02, 0.42], "La25": [9.36, 7.25, 0.74], "La26": [9.11, 2.7, 6.0], "La27": [1.3, 5.97, 11.29], "La28": [11.46, 3.34, 2.13], "La29": [7.59, 3.62, 2.49], "La31": [8.22, 7.03, 7.55], "La34": [6.13, 6.97, 3.83], "La36": [4.04, 9.51, 1.57], "La38": [5.9, 10.7, 5.16], "O46": [11.18, 8.02, 2.45], "O47": [9.5, 2.27, 3.2], "O50": [6.9, 2.51, 6.98], "O51": [4.0, 8.3, 10.79], "O52": [5.97, 10.67, 2.11], "O56": [4.65, 9.0, 4.01], "O59": [4.06, 6.98, 2.2], "O60": [8.75, 4.39, 7.65], "O61": [12.15, 3.94, 11.36], "O62": [4.17, 1.01, 5.73], "O65": [7.91, 4.44, 4.66], "O67": [6.89, 3.74, 9.66], "O68": [1.04, 1.93, 2.23], "O72": [1.16, 8.34, 10.77], "O73": [10.91, -0.25, 3.03], "O74": [5.76, 5.9, -0.11], "O76": [5.64, 4.93, 2.57], "O78": [2.4, 10.64, 0.14], "O79": [8.18, 10.57, 3.62], "O81": [7.13, 8.76, 0.51], "O83": [7.85, 8.2, 2.52], "O84": [10.58, 4.56, 5.47], "O90": [1.99, 7.45, 4.49], "O91": [8.51, 4.64, 0.58], "O94": [3.82, 1.16, 2.28], "O95": [3.32, 4.67, 0.58], "O96": [6.45, 8.07, 8.77], "O98": [8.43, 6.28, 9.86], "O100": [4.55, 5.63, 5.2], "O101": [8.73, 0.12, 1.17], "O103": [12.75, 5.45, 2.6], "O104": [6.2, 1.89, 3.92], "Zn105": [5.86, 7.81, 10.53]}}, {"charge": "−1", "unpaired_electrons": 0, "lowest_of_the_charges_tried_at_fermi_levels": "above 1.16 eV", "formation_energy_in_r2scan_ev": 6.32, "correction_included_in_hse06_ev": 0.05, "bonds_of_the_added_Zn": "O at 1.88, O at 1.92, O at 1.96, O at 2.08 Å", "unpaired_electrons_tried_in_either_method": [0], "starts": {"HSE06": 1, "r²SCAN": 9}, "largest_force_ev_per_angstrom": 0.036, "relaxed_positions_of_atoms_that_moved_over_0.15_angstrom": {"Al3": [4.69, 5.66, 1.21], "Al9": [7.14, 3.96, 7.91], "Al15": [7.43, 5.19, 10.62], "Al20": [2.56, 9.21, 10.25], "La22": [10.41, 4.59, 9.56], "La26": [9.05, 2.61, 5.9], "La27": [1.33, 6.01, 11.3], "La29": [7.61, 3.63, 2.43], "La31": [8.24, 7.04, 7.53], "La34": [6.22, 7.04, 3.78], "La38": [5.99, 10.71, 5.1], "O47": [9.54, 2.3, 3.09], "O50": [6.9, 2.5, 7.0], "O51": [3.83, 8.14, 10.77], "O56": [4.65, 8.94, 3.99], "O59": [4.03, 6.98, 2.17], "O60": [8.77, 4.38, 7.6], "O65": [7.95, 4.4, 4.61], "O67": [6.93, 3.78, 9.64], "O68": [1.08, 1.81, 2.19], "O72": [1.08, 8.41, 10.74], "O74": [5.75, 5.93, -0.2], "O76": [5.77, 5.04, 2.46], "O78": [2.48, 10.64, 0.11], "O79": [8.34, 10.88, 4.13], "O82": [10.3, 9.18, 11.08], "O84": [10.61, 4.51, 5.45], "O91": [8.52, 4.72, 0.55], "O94": [3.91, 1.13, 2.24], "O98": [8.47, 6.34, 9.83], "O104": [6.22, 2.04, 3.91], "Zn105": [5.74, 7.86, 10.42]}}]}